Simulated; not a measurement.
{"formula": "MgZn2WN4", "space_group": "I-42m", "property": "Seebeck coefficient against doping and temperature", "of": {"carriers": "electrons"}, "method": {"name": "Boltzmann equation at a constant relaxation time, on HSE06's bands with spin–orbit coupling, as our own script fitted them to its levels and r²SCAN's", "program": "The DFT code and BoltzTraP2 26.3.1", "known_error": "In our only tests with gaps over 1 eV in r²SCAN, on three oxides and TiCoSb, whose gaps reach 2.2 eV, it fell short of all 14 measured coefficients, typically by a third."}, "notes": ["BoltzTraP2 interpolated the bands from 153 k-points that symmetry leaves distinct, and misses further points near the edges by about 1 meV.", "Each mass is that of one parabolic band with as many electrons and the same conductivity or Seebeck coefficient.", "The values without an axis are for grains of all orientations side by side.", "While one sign of carrier conducts, the coefficient depends on how the relaxation time changes with energy, and not on its length. The second set of values has scattering in proportion to the density of states, which in doped crystals missed measurements by more, nearly always falling short, and sometimes had the wrong sign.", "Doping only moves the Fermi level in the static crystal's bands, which is crude at 10²¹ per cm³. Phonon drag and polarons are left out, and whether the crystal can be so doped or so heated isn't calculated.", "The remaining notes are on the crystal's structure and ground state.", "The gap in r²SCAN is typically 20 to 30% too narrow, by our tests."], "structure": {"cell": {"a": 4.699, "c": 8.965}, "sites": [["Mg", "2a", 0, 0, 0], ["Zn", "4d", 0, 0.5, 0.25], ["W", "2b", 0, 0, 0.5], ["N", "8i", 0.2305, 0.2305, 0.3804]], "relaxed_in": "r²SCAN", "starting_structure": "a calculated one from the Alexandria database"}, "values": {"net_doping_per_cm3": [1e+18, 1e+19, 1e+20, 1e+21], "seebeck_coefficient_microvolt_per_K": {"300 K": [-464, -270, -106, -45], "600 K": [-568, -371, -191, -86], "900 K": [-643, -446, -259, -123]}, "seebeck_coefficient_with_scattering_by_density_of_states_microvolt_per_K": {"300 K": [-407, -216, -62, -9], "600 K": [-497, -301, -120, -15], "900 K": [-555, -358, -168, -31]}, "seebeck_coefficient_by_axis_microvolt_per_K": {"a": {"300 K": [-464, -270, -108, -48], "600 K": [-573, -377, -198, -95], "900 K": [-655, -458, -272, -139]}, "c": {"300 K": [-463, -269, -105, -42], "600 K": [-564, -367, -186, -78], "900 K": [-634, -436, -248, -107]}}, "conductivity_over_relaxation_time_1e18_per_ohm_m_s": {"300 K": [0.038, 0.37, 3.4, 26], "600 K": [0.033, 0.33, 3.1, 25], "900 K": [0.029, 0.29, 2.8, 23]}, "conductivity_over_relaxation_time_by_axis_1e18_per_ohm_m_s": {"a": {"300 K": [0.024, 0.23, 2.2, 18], "600 K": [0.021, 0.21, 2.0, 18], "900 K": [0.02, 0.2, 1.9, 17]}, "c": {"300 K": [0.066, 0.65, 6.0, 41], "600 K": [0.058, 0.57, 5.4, 39], "900 K": [0.049, 0.49, 4.7, 35]}}, "fermi_level_above_the_conduction_band_bottom_eV": {"300 K": [-0.08, -0.01, 0.09, 0.32], "600 K": [-0.21, -0.09, 0.05, 0.3], "900 K": [-0.37, -0.19, 0.0, 0.27]}, "conductivity_mass_in_electron_masses": {"300 K": [0.75, 0.76, 0.82, 1.1], "600 K": [0.84, 0.85, 0.9, 1.1], "900 K": [0.96, 0.96, 1.0, 1.2]}, "seebeck_mass_in_electron_masses": {"300 K": [0.79, 0.8, 0.83, 1.5], "600 K": [0.89, 0.9, 0.96, 1.5], "900 K": [1.1, 1.1, 1.1, 1.6]}, "highest_power_factor_over_relaxation_time_1e10_W_per_m_K2_s": {"300 K": 5.1, "600 K": 18, "900 K": 34}, "doping_at_that_power_factor_per_cm3": {"300 K": 1e+21, "600 K": 1e+21, "900 K": 1e+21}, "seebeck_coefficient_at_that_power_factor_microvolt_per_K": {"300 K": -45, "600 K": -86, "900 K": -123}, "with_a_coefficient_of_at_least_100_microvolt_per_K": {"highest_power_factor_over_relaxation_time_1e10_W_per_m_K2_s": {"300 K": 4.0, "600 K": 17}, "doping_at_that_power_factor_per_cm3": {"300 K": 7e+19, "600 K": 6e+20}, "seebeck_coefficient_at_that_power_factor_microvolt_per_K": {"300 K": -128, "600 K": -101}}, "gap_of_these_bands_eV": 3.53}, "ground_state": {"method": "r²SCAN", "program": "dft", "energy_above_hull_meV_per_atom": 10, "magnetic_order": "none"}, "notes_on_the_results": {"notes": ["The bands are r²SCAN's, corrected by a fit to HSE06's own levels at 46 k-points. Near the edges the fit misses a point that is left out of it by about 2 meV, on average.", "The bands have a gap of 3.53 eV, against a gap of 2.60 eV in r²SCAN with spin–orbit coupling.", "Within 0.3 eV of their bottom, the conduction bands have minima at the zone-boundary point k = (0, 0, 1) (one valley) and at Γ (one valley, 0.22 eV higher). Here k is in the reciprocal axes of the conventional cell. Valleys with a barrier of under 15 meV between them count as one.", "The highest power factor is sought among the dopings of 10¹⁷ to 10²¹ per cm³ that give the coefficient the carriers' own sign, and leave the Fermi level within 0.5 eV of the gap. At 300, 600 and 900 K it is still rising at one of those limits. At 300 and 600 K its coefficient is under 100 μV/K in size, so the carriers' own conduction of heat would leave a poor thermoelectric."]}, "run_times": {"this_property": ["r²SCAN+SOC single point with band energies, 2 runs (8 atoms, 5×5×5 k-mesh): 13 s (bands at 50 k-points) and 19 s (bands at 85 k-points) on 16 vCPUs (Intel Xeon).", "r²SCAN+SOC single point with band energies, 4 runs (8 atoms, 5×5×5 k-mesh): from 13 s (bands at 10 k-points) to 43 s (bands at 20 k-points) on 4 vCPUs (Intel Xeon), summing to 91 s.", "Gaussian-process model of a hybrid's correction to the bands, 3 runs: 1 to 2 s each on 4 vCPUs (AMD EPYC), summing to 4 s.", "HSE06+SOC single point with band energies, 2 runs (8 atoms, 75 k-points, light settings): 63 s (bands at 15 k-points) and 96 s (bands at 19 k-points) on 16 vCPUs (Intel Xeon).", "BoltzTraP2, band interpolation and Boltzmann transport (8 atoms, 14 bands, 153 irreducible k-points): 8 s on 4 vCPUs (AMD EPYC).", "BoltzTraP2, band interpolation and search for valleys (8 atoms, 14 bands, 153 irreducible k-points): 2 s on 4 vCPUs (AMD EPYC).", "Together these used 58 vCPU-minutes."]}}